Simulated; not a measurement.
{"material": "amorphous Ca₀.₇Al₀.₃O₀.₈₄N₀.₂₁ on GaN", "family": "amorphous insulators on GaN and silicon carbide", "design": {"channel": "GaN", "host": "Ca", "guest": "Al", "share": 0.3, "nitrogen": 0.2}, "what": "one cell of amorphous Ca₀.₇Al₀.₃O₀.₈₄N₀.₂₁", "formula": "Al17Ca40N11O49", "method": "Quenched from the melt with the learned potential PET-MAD, which also gave the vibrations, and relaxed with its cell in r²SCAN (our DFT code). The gap with vibrations is from one snapshot, so its difference from the gap at rest is noisy. A gap is at Γ. It passes over one filled level for every 20 anions, and up to as many empty ones that are spread over fewer than ten atoms. The optical permittivity is from r²SCAN in VASP.", "check_against_measurements": {"summary": "Barriers for holes were compared with 18 photoemission values from three groups, mostly of simple oxides on GaN. A change of insulator within one group's values was 0.63 eV off, against 1.03 eV for predicting no change, but among the metal oxides alone it was hardly better than predicting no change. Barriers for electrons failed the same check (1.6 eV off, no better than no change), and oxynitrides, the interface's own dipole and the other properties are unchecked.", "properties": {"barrier for holes": {"bar": "missed, with an error in a change of 0.63 eV, where 0.5 was allowed and predicting no change gives 1.03", "least_change_taken_as_resolved": "0.65 eV"}}, "failed": {"barrier for electrons": "an error in a change of 1.63 eV, against a bar of 0.50 and 1.60 for predicting no change"}}, "known_limit": "Against 12 measured cases on GaN and SiC, ten of this method's conduction edges were within about 0.8 eV, as often high as low. MgO's was about 3 eV too low, and that of an oxide of Al and Ti 1.5 eV too high. So a change in the barrier for electrons between insulators was no better than predicting none.", "caveats": ["By our own rule, a cell is partly crystallised if its cations' strongest Bragg peak is over half a perfect crystal's. Glassy ones have 0.15 to 0.4 of it, and some lie between.", "The hybrid's gaps of these glasses can miss those of real films by about 2 eV either way. Silica's is 9.9 eV against a measured 8.9 (Afanas'ev and Stesmans, 2000), and MgO's barriers on GaN are 2.3 eV for holes and 0.1 for electrons, against a measured 1.2 and 2.8 (Supardan and colleagues, 2019)."], "quench_ps": 14.4, "partly_crystallised": false, "gap_ev": {"r2scan": 2.037, "hse06": 2.786, "dielectric_dependent_pbe0": 3.871, "dielectric_dependent_pbe0_with_vibrations": 3.749}, "cations": {"Al": {"anions_around": 4.0, "median_bond_angstrom": 1.803}, "Ca": {"anions_around": 5.275, "median_bond_angstrom": 2.379}}, "largest_force_left_ev_angstrom": 0.035, "structure_from_learned_potential": {"lattice_angstrom": [[12.056, 0.0, 0.0], [0.0, 12.056, 0.0], [0.0, 0.0, 12.056]], "sites_fractional": [["Al", 0.8803, 0.3561, 0.4289], ["O", 0.0249, 0.6871, 0.4116], ["Al", 0.0042, 0.6216, 0.0361], ["O", 0.994, 0.252, 0.9557], ["O", 0.8559, 0.3568, 0.5709], ["O", 0.5599, 0.6182, 0.0933], ["O", 0.1112, 0.7266, 0.0116], ["Ca", 0.6212, 0.222, 0.317], ["Ca", 0.6942, 0.4887, 0.2184], ["Al", 0.7256, 0.6962, 0.6762], ["O", 0.4293, 0.4147, 0.6489], ["Ca", 0.6462, 0.7128, 0.9208], ["N", 0.2287, 0.041, 0.0669], ["N", 0.8755, 0.7027, 0.0003], ["Ca", 0.7471, 0.1944, 0.5499], ["O", 0.2022, 0.3435, 0.952], ["O", 0.5805, 0.39, 0.0991], ["O", 0.4977, 0.9277, 0.5705], ["O", 0.5225, 0.7045, 0.374], ["O", 0.8368, 0.6296, 0.7569], ["O", 0.0004, 0.4303, 0.3968], ["O", 0.9302, 0.9591, 0.4412], ["O", 0.1963, 0.0401, 0.3032], ["O", 0.464, 0.4802, 0.9158], ["O", 0.4694, 0.8338, 0.1525], ["Al", 0.1804, 0.6812, 0.141], ["Ca", 0.4646, 0.5878, 0.7599], ["O", 0.5077, 0.2516, 0.4989], ["Al", 0.4719, 0.3679, 0.1996], ["Ca", 0.1766, 0.4218, 0.3074], ["Ca", 0.4159, 0.7796, 0.5056], ["Ca", 0.3153, 0.2243, 0.0842], ["Ca", 0.2227, 0.185, 0.6518], ["O", 0.682, 0.8621, 0.015], ["Ca", 0.5116, 0.9398, 0.9972], ["O", 0.2108, 0.3101, 0.4807], ["Ca", 0.1047, 0.1775, 0.3965], ["Ca", 0.0097, 0.8252, 0.8688], ["Ca", 0.0613, 0.365, 0.089], ["O", 0.1409, 0.0473, 0.5611], ["Ca", 0.4098, 0.6, 0.2748], ["Al", 0.8406, 0.5923, 0.9004], ["Al", 0.8386, 0.2813, 0.24], ["O", 0.2709, 0.5553, 0.8178], ["Ca", 0.6423, 0.7722, 0.2271], ["O", 0.8991, 0.934, 0.9714], ["N", 0.8393, 0.8607, 0.2055], ["O", 0.3213, 0.6609, 0.0952], ["Ca", 0.3861, 0.39, 0.4628], ["N", 0.4642, 0.763, 0.9186], ["Al", 0.14, 0.1005, 0.1773], ["N", 0.7135, 0.5111, 0.9216], ["O", 0.6376, 0.273, 0.6961], ["Al", 0.1697, 0.6958, 0.3851], ["Ca", 0.0568, 0.3952, 0.5759], ["Ca", 0.7479, 0.9469, 0.8433], ["Ca", 0.9556, 0.0048, 0.6182], ["Ca", 0.8333, 0.3619, 0.9831], ["Al", 0.4527, 0.7199, 0.0604], ["N", 0.7796, 0.0689, 0.6878], ["O", 0.0804, 0.5573, 0.6493], ["Ca", 0.3046, 0.9179, 0.2022], ["Ca", 0.3001, 0.4958, 0.0128], ["Al", 0.454, 0.1238, 0.8384], ["O", 0.5168, 0.4429, 0.3173], ["O", 0.7634, 0.6307, 0.3039], ["Ca", 0.4837, 0.0725, 0.4706], ["O", 0.2612, 0.573, 0.4026], ["N", 0.5917, 0.0648, 0.8553], ["O", 0.432, 0.2262, 0.9399], ["O", 0.1815, 0.8919, 0.8547], ["N", 0.093, 0.5535, 0.1474], ["O", 0.0203, 0.8447, 0.6851], ["O", 0.7575, 0.3635, 0.3471], ["O", 0.7527, 0.2254, 0.8994], ["O", 0.9114, 0.2236, 0.3644], ["Ca", 0.2786, 0.7361, 0.8822], ["Ca", 0.9439, 0.5649, 0.2828], ["O", 0.1155, 0.3157, 0.7403], ["Ca", 0.0269, 0.8847, 0.1425], ["Ca", 0.8664, 0.7881, 0.3807], ["Ca", 0.6597, 0.6119, 0.4589], ["O", 0.4113, 0.1942, 0.7118], ["O", 0.3604, 0.741, 0.686], ["Ca", 0.1105, 0.9192, 0.4155], ["Ca", 0.6094, 0.2091, 0.0297], ["O", 0.178, 0.1256, 0.8351], ["O", 0.3725, 0.0043, 0.8616], ["O", 0.9999, 0.0643, 0.1756], ["O", 0.9643, 0.5124, 0.9376], ["O", 0.1513, 0.247, 0.2082], ["Ca", 0.1977, 0.8894, 0.6648], ["O", 0.6646, 0.8043, 0.7552], ["Ca", 0.4832, 0.8774, 0.7535], ["Ca", 0.3543, 0.3567, 0.8235], ["Al", 0.582, 0.4946, 0.9964], ["Ca", 0.6925, 0.9259, 0.564], ["O", 0.3378, 0.4188, 0.1785], ["N", 0.7557, 0.1836, 0.1661], ["Ca", 0.7348, 0.441, 0.7176], ["N", 0.773, 0.7455, 0.544], ["Al", 0.1132, 0.2488, 0.8732], ["O", 0.6304, 0.5832, 0.6563], ["Al", 0.8195, 0.8376, 0.0589], ["Al", 0.6937, 0.1584, 0.7833], ["Ca", 0.2465, 0.6094, 0.6154], ["Al", 0.503, 0.2863, 0.6401], ["N", 0.1795, 0.7797, 0.255], ["O", 0.6622, 0.0727, 0.4257], ["O", 0.4718, 0.2222, 0.2038], ["O", 0.8855, 0.3983, 0.1647], ["Al", 0.2335, 0.0149, 0.9155], ["Ca", 0.8883, 0.1131, 0.0278], ["O", 0.2207, 0.7807, 0.4984], ["Ca", 0.8411, 0.0391, 0.2936], ["Ca", 0.1029, 0.4867, 0.8149], ["Ca", 0.9614, 0.6916, 0.6]]}, "structure_after_r2scan": {"lattice_angstrom": [[12.023, 0.38, 0.271], [0.38, 12.245, 0.046], [0.271, 0.046, 11.93]], "sites_fractional": [["Al", 0.882, 0.3499, 0.4349], ["O", 0.0231, 0.6701, 0.4143], ["Al", 0.0014, 0.6253, 0.0359], ["O", 0.9943, 0.2571, 0.9591], ["O", 0.8588, 0.3529, 0.5789], ["O", 0.5545, 0.6134, 0.096], ["O", 0.1054, 0.7296, 0.0142], ["Ca", 0.6212, 0.2326, 0.3192], ["Ca", 0.6914, 0.4842, 0.2206], ["Al", 0.7268, 0.6936, 0.6763], ["O", 0.4304, 0.4198, 0.6465], ["Ca", 0.6505, 0.7131, 0.9229], ["N", 0.2373, 0.0406, 0.0655], ["N", 0.8717, 0.7051, 0.9927], ["Ca", 0.7453, 0.1942, 0.5471], ["O", 0.1999, 0.3491, 0.9475], ["O", 0.5855, 0.3876, 0.0943], ["O", 0.5001, 0.9278, 0.5634], ["O", 0.5194, 0.6952, 0.3764], ["O", 0.8393, 0.6259, 0.7547], ["O", 0.0022, 0.4163, 0.3955], ["O", 0.9225, 0.9491, 0.4448], ["O", 0.1901, 0.04, 0.3017], ["O", 0.4675, 0.4802, 0.9157], ["O", 0.4618, 0.8262, 0.1557], ["Al", 0.1728, 0.6816, 0.1437], ["Ca", 0.4648, 0.589, 0.7616], ["O", 0.5173, 0.2533, 0.4983], ["Al", 0.4716, 0.3648, 0.192], ["Ca", 0.1803, 0.4216, 0.305], ["Ca", 0.4142, 0.7887, 0.5013], ["Ca", 0.3155, 0.2237, 0.0905], ["Ca", 0.2259, 0.1828, 0.651], ["O", 0.6754, 0.8593, 0.0207], ["Ca", 0.5033, 0.9389, 0.9988], ["O", 0.2182, 0.3087, 0.4782], ["Ca", 0.1103, 0.185, 0.3972], ["Ca", 0.0122, 0.828, 0.8705], ["Ca", 0.0567, 0.3711, 0.0872], ["O", 0.139, 0.0503, 0.5601], ["Ca", 0.4129, 0.5991, 0.2744], ["Al", 0.8454, 0.589, 0.8999], ["Al", 0.8427, 0.2796, 0.245], ["O", 0.272, 0.5619, 0.8204], ["Ca", 0.6416, 0.766, 0.2243], ["O", 0.8923, 0.9359, 0.9703], ["N", 0.8356, 0.8614, 0.2051], ["O", 0.3169, 0.6603, 0.0958], ["Ca", 0.3861, 0.3913, 0.462], ["N", 0.4627, 0.7624, 0.9172], ["Al", 0.1367, 0.1002, 0.1739], ["N", 0.7188, 0.5125, 0.9239], ["O", 0.637, 0.2752, 0.6995], ["Al", 0.165, 0.6923, 0.3861], ["Ca", 0.0596, 0.4025, 0.5761], ["Ca", 0.7459, 0.943, 0.8412], ["Ca", 0.9544, 0.0073, 0.6182], ["Ca", 0.8244, 0.3563, 0.9916], ["Al", 0.4475, 0.7177, 0.0605], ["N", 0.777, 0.0666, 0.685], ["O", 0.0889, 0.5601, 0.6474], ["Ca", 0.2958, 0.9112, 0.2023], ["Ca", 0.2949, 0.4985, 0.0128], ["Al", 0.4561, 0.1264, 0.8395], ["O", 0.5115, 0.4334, 0.3117], ["O", 0.7599, 0.6257, 0.298], ["Ca", 0.4921, 0.0768, 0.4701], ["O", 0.261, 0.5689, 0.3983], ["N", 0.5957, 0.0691, 0.8651], ["O", 0.4292, 0.2288, 0.9414], ["O", 0.1823, 0.9, 0.8559], ["N", 0.091, 0.5561, 0.1473], ["O", 0.0211, 0.8458, 0.6864], ["O", 0.7574, 0.3638, 0.3585], ["O", 0.7552, 0.2254, 0.8979], ["O", 0.913, 0.218, 0.3693], ["Ca", 0.2775, 0.7396, 0.8831], ["Ca", 0.9396, 0.5558, 0.2878], ["O", 0.1189, 0.321, 0.7379], ["Ca", 0.022, 0.8862, 0.1394], ["Ca", 0.8704, 0.7838, 0.3767], ["Ca", 0.664, 0.6131, 0.4632], ["O", 0.4152, 0.1996, 0.7119], ["O", 0.3571, 0.7475, 0.6838], ["Ca", 0.1072, 0.922, 0.4147], ["Ca", 0.6093, 0.2038, 0.0315], ["O", 0.1798, 0.1303, 0.8343], ["O", 0.3778, 0.0085, 0.854], ["O", 0.9994, 0.0628, 0.1692], ["O", 0.9703, 0.5129, 0.9431], ["O", 0.1467, 0.2445, 0.2049], ["Ca", 0.1962, 0.8902, 0.6635], ["O", 0.6662, 0.8056, 0.7561], ["Ca", 0.4815, 0.8728, 0.7493], ["Ca", 0.3593, 0.3606, 0.8251], ["Al", 0.5828, 0.4951, 0.9953], ["Ca", 0.7023, 0.9259, 0.5609], ["O", 0.3344, 0.4119, 0.1725], ["N", 0.7608, 0.1931, 0.1675], ["Ca", 0.7354, 0.4359, 0.7238], ["N", 0.7737, 0.741, 0.5401], ["Al", 0.1152, 0.2559, 0.8727], ["O", 0.6336, 0.5858, 0.6621], ["Al", 0.8157, 0.8396, 0.0578], ["Al", 0.6952, 0.1591, 0.7865], ["Ca", 0.2527, 0.6128, 0.6136], ["Al", 0.5061, 0.2896, 0.6396], ["N", 0.166, 0.781, 0.2566], ["O", 0.6702, 0.075, 0.422], ["O", 0.4779, 0.2213, 0.2013], ["O", 0.8822, 0.3986, 0.1708], ["Al", 0.2369, 0.0184, 0.9126], ["Ca", 0.8908, 0.1155, 0.0217], ["O", 0.2159, 0.7768, 0.4953], ["Ca", 0.8354, 0.0381, 0.2948], ["Ca", 0.1098, 0.4901, 0.8139], ["Ca", 0.9641, 0.6947, 0.603]]}, "run_times": ["r²SCAN and HSE06 on the channel's crystal in our DFT code (4 atoms): 11 s on 16 vCPUs (Intel Xeon).", "melt, quench and vibrations of the glass with PET-MAD, 6 runs (117 atoms): 1,423 to 1,613 s each on 4 vCPUs (AMD EPYC).", "r²SCAN relaxation of the glass in our DFT code, 6 runs (117 atoms): 205 to 832 s each on 16 vCPUs (AMD EPYC, Intel Xeon).", "levels of the glass in our DFT code, once with HSE06 and twice with dielectric-dependent PBE0, 6 runs (117 atoms): 397 to 1,168 s each on 16 vCPUs (Intel Xeon).", "melt and quench of the insulator on the channel with PET-MAD, 10 runs (299 atoms): 683 to 2,043 s each on 16 vCPUs (AMD EPYC).", "r²SCAN relaxation of the stack in our DFT code, 10 runs (389 atoms): 645 to 1,623 s each on 16 vCPUs (AMD EPYC, Intel Xeon)."]}